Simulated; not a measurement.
{"formula": "Au2SnGe", "space_group": "R-3m", "property": "orbital make-up of the electronic states", "method": {"name": "r²SCAN, with Löwdin's projections of the states", "program": "our DFT code", "known_error": "In our tests on 61 crystals, our DFT code and VASP agreed within 0.05 eV on a centre and 1 point on a share nine times in ten, but another choice of orbitals often changes a share by 10 to 60% of itself, and typically moves a centre by 0.1 eV, or by 0.3 for an early metal's d and 0.7 for a metal's p."}, "notes": ["Our DFT code projects the states on free atoms' orbitals, made orthogonal by Löwdin's method, and our own script averages over energy, so counts and shares are approximate.", "A shell's centre is the mean energy of the middle 80% of its filled states, over all its element's atoms, and its marks are the means around their 10% and 90% points. Its count includes its share of the bonds, so a formally empty shell has one too.", "Energies are from the Fermi level, and states are counted down to −12 eV, or −17 for Sn 5s, Sn 5p, Ge 4s and Ge 4p. A shell may have gaps between its marks, so its centre is a mean and needn't be a level. Weight in a distant band can pull a mark far out, and the centre too.", "Densities of states are of both spins, and are converged to about 5%, except beside narrow peaks and in dips. Those at the Fermi level are averaged over about 0.1 eV, so beside a steep edge they take in its tail.", "The rest of the states lies in shells that aren't named, such as most elements' outer s, or in no orbital, as between the atoms. Most metals' empty p shells aren't projected on, so their neighbours' counts and shares take in part of that weight.", "These states are calculated without spin–orbit coupling, which would split Au 5d and Sn 5p."], "structure": {"cell": {"a": 3.977, "c": 18.498}, "sites": [["Au", "6c", 0, 0, 0.2416], ["Sn", "3a", 0, 0, 0], ["Ge", "3b", 0, 0, 0.5]], "relaxed_in": "r²SCAN", "starting_structure": "a calculated one from the Alexandria database"}, "values": {"filled_shells": {"Au 5d": {"electrons_per_atom": 9.6, "centre_eV": -4.93, "lower_mark_eV": -6.1, "upper_mark_eV": -3.6}, "Sn 5s": {"electrons_per_atom": 1.7, "centre_eV": -6.93, "lower_mark_eV": -9.3, "upper_mark_eV": -1.5}, "Sn 5p": {"electrons_per_atom": 2.4, "centre_eV": -3.53, "lower_mark_eV": -7.0, "upper_mark_eV": -0.5}, "Ge 4s": {"electrons_per_atom": 1.8, "centre_eV": -8.26, "lower_mark_eV": -10.6, "upper_mark_eV": -1.9}, "Ge 4p": {"electrons_per_atom": 2.7, "centre_eV": -3.65, "lower_mark_eV": -6.8, "upper_mark_eV": -0.4}}, "states_at_the_fermi_level_per_eV_per_atom": 0.45, "mean_states_per_eV_per_atom_in_ranges_from_the_fermi_level": {"−1.5 to 0 eV": 0.39, "−0.3 to 0 eV": 0.46, "0 to 0.3 eV": 0.45, "0 to 1.5 eV": 0.4}, "shares_at_the_fermi_level_percent": {"Ge 4p": 39, "Sn 5p": 29, "Au 5d": 12, "Sn 5s": 5, "Ge 4s": 3, "the rest": 11}, "states_at_the_fermi_level_per_eV_per_atom_of_its_element": {"Au 5d": 0.11, "Sn 5s": 0.093, "Sn 5p": 0.52, "Ge 4s": 0.054, "Ge 4p": 0.7}}, "ground_state": {"method": "r²SCAN", "program": "our DFT code", "energy_above_hull_meV_per_atom": 96, "magnetic_order": "none"}, "notes_on_the_results": {"notes": ["Within 1.5 eV of the Fermi level the density of states, per eV and atom and averaged over about 0.1 eV, is highest (0.46) at −0.05 eV. Within 1.5 eV of the Fermi level it is lowest (0.31) at −1.25 eV.", "The remaining notes are on the crystal's structure and ground state.", "The crystal's relaxation began in space group C2/m with 4 atoms in the primitive cell, and ended within 0.03 Å of the higher symmetry of space group R-3m."]}, "run_times": {"this_property": ["Our DFT code, r²SCAN single point with density of states (4 atoms, 726 k-points, 4,400-point k-mesh for the density of states): 19 s on 16 vCPUs (AMD EPYC)."]}}